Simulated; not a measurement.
{"formula": "Li10N3I", "space_group": "P-6m2", "property": "electric field gradients and quadrupole couplings", "method": {"name": "r²SCAN", "program": "dft", "known_error": "In our tests on 74 crystals, 83 quadrupole couplings of various elements lay typically 10% from the measured ones, and within 25% four times in five, though small ones can be far off."}, "notes": ["The gradients are for atoms at rest. Vzz is the tensor's principal value of largest size. A coupling is the size of eQVzz/h, for the isotope's tabulated quadrupole moment Q (Stone, IAEA, INDC(NDS)-0833, 2021). A site's number counts its element's sites in the structure's order.", "Spin–orbit coupling is left out, which can move the gradients at and beside I. In our tests it moved some heavy elements' by next to nothing, and Bi's in Bi₂Se₃ by over half.", "The remaining notes are on the crystal's structure and ground state.", "The gap in r²SCAN is typically 20 to 30% too narrow, by our tests."], "values": {"sites": {"Li1": {"Vzz_1e21_V_per_m2": 0.35, "asymmetry": 0.0, "isotope": "7Li", "quadrupole_coupling_size_MHz": 0.339, "highest_NQR_line_MHz": 0.17}, "Li2": {"Vzz_1e21_V_per_m2": -0.49, "asymmetry": 0.12, "isotope": "7Li", "quadrupole_coupling_size_MHz": 0.474, "highest_NQR_line_MHz": 0.238}, "Li3": {"Vzz_1e21_V_per_m2": -0.74, "asymmetry": 0.09, "isotope": "7Li", "quadrupole_coupling_size_MHz": 0.719, "highest_NQR_line_MHz": 0.36}, "Li4": {"Vzz_1e21_V_per_m2": -0.74, "asymmetry": 0.0, "isotope": "7Li", "quadrupole_coupling_size_MHz": 0.715, "highest_NQR_line_MHz": 0.357}, "N": {"Vzz_1e21_V_per_m2": 0.64, "asymmetry": 0.78, "isotope": "14N", "quadrupole_coupling_size_MHz": 0.317, "highest_NQR_line_MHz": 0.3}, "I": {"Vzz_1e21_V_per_m2": -1.75, "asymmetry": 0.0, "Vzz_axis": "along c", "isotope": "127I", "quadrupole_coupling_size_MHz": 29.1, "highest_NQR_line_MHz": 8.72}}}, "structure": {"cell": {"a": 7.428, "c": 3.911}, "sites": [["Li", "1a", 0, 0, 0], ["Li", "3j", 0.1614, 0.8386, 0], ["Li", "3j", 0.5542, 0.4458, 0], ["Li", "3k", 0.8411, 0.1589, 0.5], ["N", "3j", 0.8422, 0.1578, 0], ["I", "1d", "1/3", "2/3", 0.5]], "relaxed_in": "r²SCAN", "starting_structure": "a calculated one, made by putting other elements into a structure from the Materials Project or the Crystallography Open Database and relaxing it with the learned potential PET-OMat"}, "ground_state": {"method": "r²SCAN", "program": "dft", "energy_above_hull_meV_per_atom": 0, "magnetic_order": "none"}, "notes_on_the_results": {"notes": ["By Löwdin's projections, I's p orbital along the axis of Vzz holds 1.87 electrons, and the two across it 1.85 each on average. These counts move charge from anions to cations, so they compare only between sites with like neighbours, and to about 0.03 electron. In our tests an imbalance of under 0.2 electron followed the gradient poorly."]}, "run_times": {"this_property": ["r²SCAN single point with electric field gradients (14 atoms, 250 k-points): 19 s on 4 vCPUs (Intel Xeon).", "r²SCAN single point (14 atoms, 250 k-points): 23 s on 4 vCPUs (Intel Xeon).", "Together these used 2.8 vCPU-minutes."]}}